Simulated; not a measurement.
{"formula": "KNaSmTaO5", "space_group": "P4/nmm", "property": "point defect", "of": {"defect": "Zr on Sm's site"}, "method": {"name": "r²SCAN supercell at one k-point, searched from several starting structures in PBEsol, corrected for its size, and set against HSE06's band edges", "program": "VASP 6.6.1, with our DFT code for the band edges and the permittivity, and pydefect 0.10.1 for the correction"}, "notes": ["Charges from +1 to −1 were calculated, in a supercell of 72 atoms whose images lie 11.4 Å apart. There, at one mean-value k-point, away from Γ, VASP relaxed twelve defect structures with PBEsol, and then, with r²SCAN, the best at each charge that the defect held. A relaxation stops, often at its first step in the second functional, once it is predicted to gain under 4 meV more in the first or 8 meV in the second, and that gain is counted. One that runs out of steps may have up to 50 meV left. The size correction (after Kumagai and Oba) uses a static permittivity of 12.2 to 12.8 by axis.", "Where Zr has a partly filled d or f shell, its levels are less sure, since r²SCAN misplaces such a shell.", "Only the nearest neighbours are listed, so longer bonds may be left out. In such a compound of Ta, HSE06's gap may be too wide as well as too narrow, and the levels' depths err with it. The edges' error also passes into the formation energies of charged states, and of those with a shallow or localised carrier.", "The remaining notes are on the crystal's structure and ground state.", "Sm is calculated as trivalent, with its 4f electrons held in the core, so their moment and levels are left out. Its PAW file is pslibrary's, regenerated with an added f projector that was set by agreement with VASP.", "Sm's empty 4f level may really lie below the conduction band, and narrow the gap.", "The gap in r²SCAN is usually too narrow, unless a real 4f level lies inside it.", "The ground state's values with spin–orbit coupling are our DFT code's without it, plus the changes that VASP finds in r²SCAN, since our DFT code can't add it with our PAW files that hold 4f electrons in the core."], "caution": "Some of these results are doubtful; see the notes after them.", "values": {"host_band_gap_eV": 5.08, "stable_charges": [1, 0], "further_charges_may_be_stable": true, "transition_levels": [{"charges": "+1/0", "above_valence_band_eV": null, "below_conduction_band_eV": null}], "formation_energy_with_fermi_level_at_valence_band_top_eV": {"+1": -2.5, "0": null, "-1": 7.04}, "formation_energy_with_fermi_level_in_mid_gap_eV": 0.04, "growth_for_these_energies": {"favours_the_defect": "most", "chemical_potentials_from_elements_at_0_K_eV": {"Zr": -1.69, "Sm": -2.26}, "in_equilibrium_with": ["elemental Ta", "solid KTaO₃ from the Materials Project", "solid K₄Zr₅O₁₂ from the Materials Project", "solid Na₂ZrO₃ from the Materials Project", "solid Sm₄Zr₃O₁₂ (structure by analogy)"]}, "unpaired_electrons_outside_4f_shells": {"+1": 0, "0": 1}}, "structure": {"origin_choice": 2, "cell": {"a": 5.691, "c": 8.226}, "sites": [["K", "2a", 0.75, 0.25, 0], ["Na", "2c", 0.25, 0.25, 0.2411], ["Sm", "2b", 0.75, 0.25, 0.5], ["Ta", "2c", 0.25, 0.25, 0.7407], ["O", "2c", 0.25, 0.25, 0.9649], ["O", "8j", 0.0187, 0.0187, 0.6693]], "relaxed_in": "r²SCAN", "starting_structure": "a calculated one from the Materials Project"}, "ground_state": {"method": "r²SCAN", "program": "our DFT code", "energy_above_hull_meV_per_atom": 0, "magnetic_order_without_4f_moments": "none"}, "notes_on_the_results": {"notes": ["Aligned by the mean electrostatic potential, HSE06's valence-band top lies 0.71 eV below r²SCAN's, and its conduction-band bottom 0.31 eV above r²SCAN's, whose gap is 4.05 eV with the supercell's settings. These values leave out spin–orbit coupling, which hardly changes the ground state's gap. The 4f electrons of Sm are held in the core, so any band edge, level or trapping that they would bring is left out. Unless it is said below, a deep level stays put while those edges move, so its depth changes by that edge's shift.", "It isn't known whether the defect can turn negative.", "At a charge of +1, it has 8 O at 2.28 to 2.33 Å, where Sm had 8 O at 2.45 Å. At a charge of 0 the defect has the localised electron. 79% of its orbital is on one Zr. The Zr's 8 bonds to O, of 2.28 to 2.33 Å, lengthen by between 0.06 and 0.10 Å.", "The following capture's numbers are only for information, and aren't settled, since the energy of one of its two charges isn't. At a charge of 0 the defect can capture a hole from the valence-band top, which frees 4.03 eV. The atoms then move, by 1.3 amu^½ Å in mass-weighted distance, and give 0.93 eV to phonons, so the emission peaks at 3.10 eV. Of that relaxation, 0.42 eV is the correction for the cell's size, mostly for the ions' polarisation beyond it. The motion and its forces are only those within the cell. By the forces that set off that motion, the phonons' mean energy is 64 meV, and so the Huang–Rhys factor is 15. That makes the band 0.57 eV wide at half its height in the cold, and 0.63 eV at 300 K. The two states' parabolas cross 2.6 eV up, which is the classical barrier to capture without light. Any error in HSE06's gap passes into these energies.", "At a charge of 0 the electron settles deeply on Zr, whose empty d levels r²SCAN may put far too low, so that charge's energy and levels aren't settled.", "These numbers aren't settled, and are only for information. With the Fermi level at the valence-band top, the formation energy came out at 1.54 eV at a charge of 0. A localised carrier's energy is from an orbital of the distorted cell without it, and moves with its band edge from r²SCAN to HSE06. Counted from the valence-band top, the runs put the level (+1/0) at 4.04 eV.", "O₂ is taken as no richer than at 1000 K and 1 bar, and all else is at 0 K. With the Fermi level less than 2.50 eV above the valence-band top its energy is below zero, so it would form until it had pushed the Fermi level back."], "on_the_method": {"known_error": "Twenty donors' levels were 0.15 eV from measured ones on average, but the seven deeper than 0.1 eV were 0.4 off and the worst 1.4; formation energies were 0.5 eV off for Schottky and Frenkel pairs, nearly all in halides, and a like calculation of neutral oxygen vacancies was 0.8 eV off."}}, "run_times": {"this_property": ["Our DFT code, r²SCAN single point (18 atoms, 36 k-points): 11 s on 4 vCPUs (Intel Xeon).", "Our DFT code, HSE06 single point (18 atoms, 32 k-points): 41 s on 16 vCPUs (Intel Xeon).", "Our DFT code, r²SCAN single point with band energies (18 atoms, 64 k-points, bands at 4 k-points): 17 s on 4 vCPUs (Intel Xeon).", "Our DFT code, r²SCAN DFPT Γ-point phonons, permittivity and Born charges with their ground state (18 atoms, 36 k-points): 3.5 min on 16 vCPUs (AMD EPYC).", "pydefect, finite-size charge corrections, 16 runs: 2 to 3 s each on 4 vCPUs (Intel Xeon), summing to 34 s.", "Its runs, timed or not, include those on the perfect crystal, and any on an element, but not those behind its hull of competing phases."]}}